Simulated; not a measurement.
{"formula": "Rb11O5Br", "space_group": "C2/m", "property": "relaxed structure and formation energy", "method": {"name": "r²SCAN+rVV10", "program": "dft"}, "notes": ["The hull is built from a list of measured and predicted phases of these elements, in the same method. Most of those were relaxed by a learned potential and then loosely by DFT, which in a few left the potential's cell as it was.", "A label such as Rb1 counts that element's sites, in the structure's order.", "The formation energy is relative to bcc Rb, O₂ molecules and solid Br₂."], "caution": "Some of these results are doubtful; see the notes after them.", "structure": {"cell": {"a": 10.98, "b": 12.835, "c": 7.219, "beta": 111.63}, "sites": [["Rb", "2a", 0, 0, 0], ["Rb", "4i", 0.3211, 0, 0.1466], ["Rb", "8j", 0.0814, 0.2269, 0.8153], ["Rb", "8j", 0.1996, 0.3716, 0.4333], ["O", "2d", 0, 0.5, 0.5], ["O", "8j", 0.1835, 0.1814, 0.1969], ["Br", "2c", 0, 0, 0.5]], "relaxed_in": "r²SCAN+rVV10", "before_relaxation": {"source": "a calculated one from the Alexandria database", "space_group": "C2/m", "cell": {"a": 9.7, "b": 14.874, "c": 9.042, "beta": 110.32}, "sites": [["Rb", "2a", 0, 0, 0], ["Rb", "4i", 0.3908, 0, 0.1718], ["Rb", "8j", 0.0903, 0.2088, 0.8529], ["Rb", "8j", 0.2137, 0.3758, 0.5428], ["O", "2d", 0, 0.5, 0.5], ["O", "8j", 0.2108, 0.1501, 0.1516], ["Br", "2c", 0, 0, 0.5]]}}, "values": {"formation_energy_eV_per_atom": -1.156, "energy_above_hull_meV_per_atom": 73, "cohesive_energy_eV_per_atom": 2.62, "band_gap_eV": 0.72, "gap_is_direct": false, "least_direct_gap_eV": 0.83, "density_g_per_cm3": 3.86, "volume_Å3_per_atom": 27.81, "magnetic_order": "none", "dimensions_of_bonding": 3, "is_polar": false, "nearest_neighbours_Å": {"Rb–O": 2.58, "Rb–Br": 3.56}, "neighbours": {"Rb1": "4 O at 3.06 Å, 6 Rb (2 at 3.29 and 4 at 3.45 Å) and 2 Br at 3.61 Å [RbO₄Br₂ octahedron, angles 77 to 103°]", "Rb2": "3 O (1 at 2.58 and 2 at 2.87 Å) [RbO₃, with angles of 97 and 108°]", "Rb3": "3 O (1 at 2.63, 1 at 2.87 and 1 at 2.94 Å), 2 Rb at 3.45 and 3.48 Å and 1 Br at 3.60 Å [RbO₃Br, with angles of 79 to 167°]", "Rb4": "3 O (1 at 2.59, 1 at 2.92 and 1 at 2.95 Å), 4 Rb at 3.30 to 3.53 Å and 1 Br at 3.56 Å", "O1": "6 Rb (2 at 2.58 and 4 at 2.92 Å, the nearest two 180° apart)", "O2": "7 Rb at 2.59 to 3.06 Å", "Br": "10 Rb (4 at 3.56, 4 at 3.60 and 2 at 3.61 Å)"}, "lowest_mixture_of_other_formulas": [{"formula": "Rb2O", "space_group": "Fm-3m", "share_of_atoms": 0.706, "formation_energy_eV_per_atom": -1.123, "structure_is_from": "the Materials Project"}, {"formula": "Rb3OBr", "space_group": "Pnma", "share_of_atoms": 0.294, "formation_energy_eV_per_atom": -1.483, "structure_is_by_analogy": true}], "energy_above_that_mixture_meV_per_atom": 73}, "notes_on_the_results": {"notes": ["DFT reaches this structure both by itself and after a learned potential has taken the relaxation's first steps. No distortion of lower symmetry was looked for, except any that an order of spins or orbitals brings, so the crystal may be unstable against one.", "The crystal's relaxation moved far from the starting structure.", "No moments survive from a start with parallel spins.", "The band gap is indirect, from the zone-boundary point k = (1, 0, −0.5) to Γ. The least direct gap lies at Γ. Here k is in the reciprocal axes of the conventional cell.", "At its size, the gap in r²SCAN+rVV10 is typically 20 to 40% too narrow, by our tests, and can be under half the real one."], "on_the_method": {"known_error": "On compounds with a large volume per atom in our tests, it missed measured formation enthalpies by 0.06 eV per atom and volumes by 1.7% on average. Its competing phases and elements may have used any of our builds. Put on one zero, their energies agreed within 0.13 meV per atom in nine of ten, but about one magnetic run in fifty ended in another state."}}, "run_times": {"relaxation_and_ground_state": ["The learned potential PET-MAD, first guess at the structure, which DFT may not use (17 atoms): 13 s on 4 vCPUs (AMD EPYC).", "r²SCAN+rVV10 single point, 3 runs (17 atoms): from 13 s to 17 s (both of those: 3×3×3 k-mesh, spin-polarised) on 16 vCPUs (Intel Xeon), summing to 44 s.", "r²SCAN+rVV10 relaxation, 4 runs (17 atoms): from 8 s (24 k-points, 2 steps) to 26 s (36 k-points, 8 steps) on 16 vCPUs (Intel Xeon), summing to 72 s.", "r²SCAN+rVV10 single point with band energies, 2 runs (17 atoms, 60 k-points): 18 s (bands at 26 k-points) and 30 s (bands at 105 k-points) on 16 vCPUs (Intel Xeon).", "Together these used 45 vCPU-minutes."]}}